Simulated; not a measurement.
{"material": "amorphous Ge₄₇As₁₆Se₃₇", "nominal_atomic_percent": {"As": 16.0, "Ge": 47.0, "Se": 37.0}, "how_its_cells_were_made": "A learned potential (a NEP) cooled 6 melts of about 100 atoms (starting temperature 1200 K) at 0.7 K/ps, under 0.3 GPa, and another, PET-MAD, annealed them. VASP, in r²SCAN+rVV10 without spin, then relaxed each glass's atoms and volume at 0 K. The melts were cooled under a load, which was chosen to bring six trial glasses near their measured densities. So fast a quench leaves more disorder than a real glass has, and the composition may really crystallise or unmix.", "cell": "Number 2 of 6. One cell's values scatter about the glass's.", "atoms_in_the_cell": {"As": 16, "Ge": 47, "Se": 37}, "structure": {"method": "A learned potential's quench, last relaxed in r²SCAN+rVV10 by our DFT code.", "cubic_cell_side_angstrom": 13.772, "positions_angstrom": {"As": [[12.54, 9.14, 7.49], [7.37, 4.83, 10.03], [3.87, 12.78, 8.9], [6.31, 6.9, 3.1], [7.6, 3.86, 6.39], [0.43, 0.32, 4.18], [1.82, 10.25, 11.04], [8.81, 7.34, 6.74], [11.32, 4.57, 10.98], [4.27, 9.73, 11.02], [9.68, 8.37, 4.66], [0.27, 8.33, 5.72], [0.65, 8.18, 10.4], [1.88, 10.5, 2.86], [5.39, 6.75, 12.96], [4.9, 9.16, 13.36]], "Ge": [[9.87, 3.76, 7.19], [9.29, 10.42, 12.92], [10.86, 10.08, 5.96], [9.64, 1.36, 10.71], [6.24, 3.04, 3.53], [9.48, 3.62, 9.67], [4.74, 3.62, 7.71], [2.85, 6.98, 2.2], [13.55, 9.86, 3.88], [1.56, 12.86, 2.3], [12.27, 8.66, 11.54], [9.89, 2.42, 3.77], [2.4, 4.02, 8.55], [1.95, 1.96, 3.13], [2.71, 8.29, 0.13], [7.8, 6.76, 13.16], [1.35, 12.66, 13.52], [1.28, 10.25, 0.42], [4.11, 0.25, 5.14], [0.45, 6.31, 1.98], [1.81, 0.57, 10.05], [12.62, 12.51, 10.67], [12.74, 3.23, 1.26], [12.89, 0.1, 12.86], [4.59, 12.16, 11.19], [10.82, 6.87, 10.39], [2.29, 9.46, 6.67], [2.74, 5.1, 10.72], [2.94, 7.22, 7.61], [6.41, 5.52, 7.8], [12.69, 9.54, 0.16], [5.94, 2.94, 11.05], [6.09, 12.02, 7.96], [10.52, 4.12, 13.39], [8.42, 7.04, 10.82], [4.24, 10.25, 5.12], [6.82, 13.04, 11.91], [7.94, 9.37, 7.73], [2.16, 11.0, 8.72], [12.84, 2.64, 9.39], [4.87, 5.76, 1.44], [4.25, 7.86, 4.18], [6.95, 9.14, 2.08], [11.01, 7.21, 7.91], [1.62, 6.79, 12.19], [4.53, 2.64, 5.39], [7.55, 4.95, 4.23]], "Se": [[3.8, 0.25, 2.68], [8.37, 13.18, 10.13], [3.59, 13.36, 13.0], [13.22, 4.67, 3.28], [11.41, 0.44, 9.25], [11.21, 11.32, 0.54], [11.61, 1.35, 2.52], [1.32, 2.33, 0.93], [5.01, 3.4, 1.51], [2.59, 3.75, 4.51], [8.05, 4.48, 13.57], [5.53, 9.6, 7.3], [3.92, 3.6, 12.12], [7.85, 1.34, 3.08], [9.23, 11.33, 7.23], [0.17, 2.01, 11.54], [13.58, 5.88, 13.47], [4.29, 6.21, 5.89], [6.65, 1.47, 12.79], [11.25, 10.55, 10.38], [4.12, 6.83, 9.68], [9.76, 4.78, 3.36], [0.29, 12.6, 8.65], [12.52, 8.21, 2.29], [6.16, 13.03, 5.73], [7.64, 9.2, 10.13], [1.29, 1.98, 8.03], [11.71, 5.23, 6.77], [5.56, 1.75, 9.02], [8.96, 8.28, 0.86], [11.96, 11.53, 4.4], [10.31, 1.65, 12.96], [10.62, 1.83, 5.99], [1.08, 5.73, 7.56], [8.04, 10.02, 4.08], [7.68, 12.09, 0.13], [2.01, 13.09, 5.78]]}}, "density": {"method": "The volume that VASP's r²SCAN+rVV10 gave after the learned potential's quench.", "known_error": "It was about 4% under the measured density in 32 chalcogenide glasses and films.", "g_per_cm3": 4.79}, "thermal_conductivity": {"method": "Calculated by the harmonic theory of Allen and Feldman, in r²SCAN+rVV10 without spin, by our plane-wave PAW DFT code. That relaxed the cell's atoms again at its volume, to 0.003 eV/Å, and found its force constants by perturbation theory, at 300 eV and Γ. They were interpolated to 4×4×4 wavevectors, with the long-ranged forces of the Born charges. A mode's diffusivity sums its couplings to the others by the heat flux, and we gave that sum's delta function a Gaussian's standard deviation of 0.46 meV, which is four spacings of the lower half of the modes. The modes have Bose–Einstein statistics, and the structure is frozen at every temperature. Anharmonicity, the long free paths of sound waves, any electrons' heat and a film's interfaces are left out.", "known_error": "It usually reads low, and it failed its check on changes. For about 35 chalcogenide glasses and films at room temperature, it gave a median of about 0.75 of the measured value, and 0.6 to 1.15 for eight in ten. Most bulk selenides read about 0.7, as did Ge₂Sb₂Te₅, the best-measured film, while one laboratory's films and two Te-rich glasses mostly read high. It followed the changes among bulk Ge–Ga–Se glasses, but among like tellurides it did worse than assuming none. Other temperatures are unchecked, and many such glasses soften or crystallise below 600 K.", "at_300_k_w_per_m_k": 0.209, "along_x_y_and_z_at_300_k_w_per_m_k": [0.231, 0.185, 0.211], "by_temperature_w_per_m_k": {"100 K": 0.182, "150 K": 0.197, "200 K": 0.204, "250 K": 0.207, "300 K": 0.209, "400 K": 0.211, "500 K": 0.212, "600 K": 0.212}}, "dielectric_response": {"method": "Perturbation theory in r²SCAN+rVV10 by our DFT code, on one shifted k-point, with the ions' part from the harmonic modes at Γ. One soft mode can dominate that part in a cell.", "known_error": "These weren't checked against measurements, and defect levels in a quenched cell's gap can inflate them. In 99 chalcogenide cells the electronic constant was a median 6% above that of a method in VASP, and the static one 9%. In this cell, the program warned that the k-points may be too few for this response.", "electronic_dielectric_constant": 12.6, "static_dielectric_constant": 17.6, "mean_born_charges_e": {"As": -0.68, "Ge": 1.71, "Se": -1.88}}, "run_times": ["r²SCAN+rVV10 relaxation, perturbation theory with a field and Allen–Feldman sums in our DFT code (100 atoms): 1,152 s on 16 vCPUs (AMD EPYC)."]}